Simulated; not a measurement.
{"defect": "a vacancy of O", "place": "2.1 Å into the amorphous Al₂O₃ from interface 2, monolayer WSe₂ over amorphous Al₂O₃", "stack": "amorphous Al₂O₃ on monolayer WSe₂", "series": ["the O vacancy in a stack of amorphous Al₂O₃ on monolayer WSe₂, by its depth at interface 2, monolayer WSe₂ over amorphous Al₂O₃"], "model": "The clean cell has 220 atoms and is 13.2 × 11.4 Å in the plane. It repeats 6 Å of monolayer WSe₂ and 13 Å of amorphous Al₂O₃, with no vacuum. The periodic stack alternates unstrained monolayer WSe₂ with amorphous Al₂O₃, whose outermost O atoms are 11 Å apart, across van der Waals gaps. The oxide's faces have 2.7 H atoms per nm², in six hydroxyl groups and one water molecule that is bound to Al. The oxide was melted and quenched alone, between flat walls, on the learned potential NEP89, and then annealed on the learned potential PET-MAD, while a restraint kept the film from polarising along the normal. This one was chosen from 8 that r²SCAN+rVV10 relaxed, by their energies, gaps, built-in fields and odd coordinations. r²SCAN+rVV10 aged it by keeping whichever of 126 local disturbances lowered it, and relaxed its atoms and its period. It is one model of many possible local structures.", "method": "Plane-wave PAW DFT in our DFT code, with waves that fade out about a cutoff of 510 eV and end at 561, the one k-point (¼, ¼, ¼) and 0.01 eV of Gaussian smearing. The meta-GGA r²SCAN and the screened hybrid HSE06 each relaxed all the atoms, at a fixed lattice. In this stack r²SCAN has rVV10 and HSE06 has D3(BJ), and the others have no dispersion. In the model that corrects for periodic images, the sheet has its bulk crystal's permittivities over one layer's spacing, and a further 0.6 Å of vacuum, with smoothed edges, parts it from the insulator on each side. That width was fitted to the far atoms' potentials in 58 charged states of such stacks with glasses, and in five with h-BN. The learned potential PET-MAD, which knows no charge, relaxed 58 starts near this site and proposed 24 forms. Rough neutral single points, and then the relaxed states' orbitals, suggested which charges could be stable with the Fermi level between about -1.6 and 3.2 eV on HSE06's scale below. No charge past ±4 was tried, nor past ±2 in a cell that differs from the clean one only by an O atom or an added H. r²SCAN relaxed the likeliest forms, and some that were built by rule, with the charge +2, +1, 0, −1 or −2. In each charge that it held, it also relaxed any new form among the lowest two that another learned potential found from those forms and 32 or more distortions. That search had two rounds, whose starts and forms are counted together, repeats included. The second had more and other distortions, and handed up to twice as many forms to r²SCAN. HSE06 relaxed the lowest of them and further starts, with the charge +2, +1 or 0. Each charge's lowest state was then solved again, in every functional, with a free spin and a search for lower electronic states. A charge counts only if it stays at the defect. Its periodic images are removed by this study's own solution of Komsa and Pasquarello's model, with a Gaussian charge and a fitted dipole between layers of calculated permittivity, lined up at the far atoms. As a check, HSE06 relaxed each state again in a cell of twice the area, without that search. A layer's band edges are calculated apart, in the same functional on a k-mesh, and lined up by the potential at its inner atoms. They are the bulk material's, and lack a thin layer's confinement, though a monolayer's are those of the lone sheet. A crystal's have r²SCAN's shift from spin–orbit coupling, which nothing else has, and a glass's lie in the tails of its bands. No energy has vibrations or temperature.", "known_errors": "Against 10 measured levels of dangling bonds at Si and SiC under SiO₂, HSE06 was 0.58 eV off on average (28% of the gap). That failed our check, as it did no better between like cases than predicting no change. On Si its +1/0 levels were on average 0.31 eV too low (28%), and its 0/−1 levels 0.13 eV too high (12%). On SiC those of a C adatom over a second-layer C, which may not be the measured centre, were 2.01 eV too high (62%). Against 46 measured levels of main-group defects in bulk crystals, placed in the middle of such stacks' channels, HSE06 gave a value for 43, and was 0.13 eV off on average (7% of the gap). That missed our marks, but beat predicting no change between like cases. Against 24 measured levels of transition metals placed likewise, HSE06 was 0.18 eV off on average (13% of the gap). That passed our check. Against 9 measured levels in insulators, which are less surely assigned, HSE06 gave a value for 7, and was 0.54 eV off on average (8% of the insulator's calculated gap), mostly too low. That missed our marks, but beat predicting no change between like cases. Against 36 measured valence offsets at insulators, HSE06 was 0.73 eV off on average (36% of their size), mostly too low. That missed our marks, but beat predicting no change between like cases. HSE06's isotropic hyperfine couplings were a median of 22% from 9 measured ones. That missed our marks, but beat predicting no change between like cases. A 4×4 k-mesh moved r²SCAN's formation energies of seven defects by up to 0.03 eV (about 1%) in a stack on Si that is 12 Å wide, and a Si vacancy's by 0.18 eV (about 5%) in one of 11 Å. The search for forms had one round unless the method says two, and it can miss a lower one, above all in a glass. After one round, a harder search put some charge over 0.1 eV lower in r²SCAN in 18 of 70 random defects, by 0.55 eV on average (19% of those formation energies) and up to 1.3. After two, a third round did so in 8 of 50 others, by 0.47 eV on average (23% of those formation energies) and up to 1.0. A state with fewer than two unpaired electrons had our DFT code's light search for lower electronic states, and its standard one lowered none of 180 such states. In 139 defects, VASP's r²SCAN levels on the same structures differed by 0.02 eV on average (0.8% of the first layer's HSE06 gap).", "notes": ["In a cell of twice the area, charge +2 relaxed to other bonds, which is part of its change there.", "No vacancy was annealed. An ionic glass can close up around an ionised one, so charge +2 may reach lower forms, which would raise its levels. In two bulk cells of amorphous IGZO, anneals gained 0.5 to 0.9 eV, though much of that may have been the glass's own ageing.", "The defect may have further levels in its own layer's wider gap, since a charge whose orbital lies in the bands of monolayer WSe₂ can't be kept on it here.", "At a level outside the gap of monolayer WSe₂, one of the two charges would in time give its carrier to those bands. It stays at the defect here, since this thin cell's gap is wider or its own atoms hold it."], "conventions": "Edges, levels and orbitals count from each functional's own valence edge of monolayer WSe₂, where that layer comes nearest to the defect. A formation energy has the Fermi level there, and exchanges atoms with O₂ molecules. Atoms keep their numbers in the clean stack. The near atoms' places count from the defect's centre, with z across the layers. Each is at its periodic image nearest that, so a bond may cross the cell's edge. An IAO charge is an atom's charge in our DFT code's intrinsic atomic orbitals. A distortion leaves out any shift of the whole sheet against the film.", "the_site_in_the_clean_stack_in_HSE06": {"atoms": [{"atom": "O181", "bonds_angstrom": ["Al 1.813", "Al 1.816", "Al 1.829"], "bond_angles_degrees": [110.3, 111.5, 118.5], "iao_charge": -0.89}], "distances_between_its_neighbours_angstrom": [2.99, 3.0, 3.13]}, "band_edges_eV": {"HSE06": {"monolayer WSe₂": {"valence": 0.0, "conduction": 1.75}, "amorphous Al₂O₃": {"valence": -2.24, "conduction": 3.2}}, "HISS": {"monolayer WSe₂": {"valence": 0.0, "conduction": 1.82}, "amorphous Al₂O₃": {"valence": -2.84, "conduction": 3.67}}, "TASK": {"monolayer WSe₂": {"valence": 0.0, "conduction": 1.49}, "amorphous Al₂O₃": {"valence": -1.7, "conduction": 4.42}}, "r²SCAN": {"monolayer WSe₂": {"valence": 0.0, "conduction": 1.41}, "amorphous Al₂O₃": {"valence": -1.57, "conduction": 2.73}}}, "lowest held charges as the Fermi level rises through the gap of monolayer WSe₂": {"HSE06": ["+2", "0"], "HISS": ["+2", "0"], "TASK": ["0"], "r²SCAN": ["0"]}, "charge_transition_levels": [{"charges": "+2/+1", "eV": {"HSE06": 0.64, "HISS": 0.8, "TASK": 0.4, "r²SCAN": 0.23}, "against monolayer WSe₂": {"in the gap": ["HSE06", "HISS", "TASK", "r²SCAN"]}, "in_HSE06": {"both_charges_can_be_the_lowest": false, "mass_weighted_distortion_angstrom_root_u": 9.2, "note": "The two charges differ in their bonds, so the distortion and any relaxation energy include that rebonding, which may have a barrier.", "from the edges of monolayer WSe₂, eV": {"over_valence": 0.64, "under_conduction": 1.11}, "from the edges of amorphous Al₂O₃, eV": {"over_valence": 2.88, "under_conduction": 2.56}, "at the fixed atoms of charge +2": {"vertical_level_eV": 1.9, "relaxation_energy_eV": 1.26}, "eV in a cell of twice the area": 0.62}}, {"charges": "+2/0", "eV": {"HSE06": 0.12, "HISS": 0.29, "TASK": -0.07, "r²SCAN": -0.17}, "against monolayer WSe₂": {"in the gap": ["HSE06", "HISS"], "under the valence edge": ["TASK", "r²SCAN"]}, "in_HSE06": {"both_charges_can_be_the_lowest": true, "mass_weighted_distortion_angstrom_root_u": 11.8, "note": "The two charges differ in their bonds, so the distortion and any relaxation energy include that rebonding, which may have a barrier.", "from the edges of monolayer WSe₂, eV": {"over_valence": 0.12, "under_conduction": 1.63}, "from the edges of amorphous Al₂O₃, eV": {"over_valence": 2.37, "under_conduction": 3.07}, "eV in a cell of twice the area": 0.13}}, {"charges": "+1/0", "eV": {"HSE06": -0.39, "HISS": -0.22, "TASK": -0.54, "r²SCAN": -0.56}, "against monolayer WSe₂": {"under the valence edge": ["HSE06", "HISS", "TASK", "r²SCAN"]}, "in_HSE06": {"both_charges_can_be_the_lowest": false, "mass_weighted_distortion_angstrom_root_u": 5.7, "note": "The two charges differ in their bonds, so the distortion and any relaxation energy include that rebonding, which may have a barrier.", "from the edges of monolayer WSe₂, eV": {"over_valence": -0.39, "under_conduction": 2.14}, "from the edges of amorphous Al₂O₃, eV": {"over_valence": 1.85, "under_conduction": 3.59}, "at the fixed atoms of charge +1": {"vertical_level_eV": 1.4, "relaxation_energy_eV": 1.8}, "eV in a cell of twice the area": -0.36}}], "U = E(q+1) + E(q−1) − 2E(q), in eV, by q": {"+1": {"HSE06": -1.03, "HISS": -1.02, "TASK": -0.94, "r²SCAN": -0.79}}, "charge_states": [{"charge": "+2", "formation_energy_eV": {"HSE06": 6.78, "HISS": 6.75, "r²SCAN": 7.51}, "in_HSE06": {"net_spin_moment_mu_B": 0, "atoms": [{"atom": "Al72", "bonds_angstrom": {"O139": 1.734, "O146": 1.754, "O159": 1.772, "O186": 1.865}, "bond_angles_degrees": [88.6, 94.6, 106.1, 108.1, 114.5, 134.5], "iao_charge": 1.38, "iao_charge_in_the_clean_stack": 1.36}, {"atom": "Al80", "bonds_angstrom": {"O122": 1.719, "O185": 1.769, "O131": 1.88, "O121": 2.044, "O190": 2.101}, "iao_charge": 1.32, "iao_charge_in_the_clean_stack": 1.34}, {"atom": "Al61", "bonds_angstrom": {"O195": 1.695, "O189": 1.705, "O127": 1.721}, "bond_angles_degrees": [103.6, 116.0, 124.0], "iao_charge": 1.48, "iao_charge_in_the_clean_stack": 1.38}, {"atom": "Al100", "bonds_angstrom": {"O177": 1.766, "O158": 1.772, "O160": 1.8, "O142": 1.841}, "bond_angles_degrees": [87.9, 97.5, 98.8, 106.2, 110.2, 151.2], "iao_charge": 1.39, "iao_charge_in_the_clean_stack": 1.34}, {"atom": "O169", "bonds_angstrom": {"Al90": 1.683, "Al71": 1.742}, "bond_angles_degrees": [121.0], "iao_charge": -0.95, "iao_charge_in_the_clean_stack": -0.89}, {"atom": "Al102", "bonds_angstrom": {"O167": 1.791, "O183": 1.839, "O138": 1.856, "O135": 1.887, "O168": 1.95}, "iao_charge": 1.29, "iao_charge_in_the_clean_stack": 1.27}, {"atom": "O178", "bonds_angstrom": {"Al112": 1.855, "Al81": 1.889, "Al57": 1.981}, "bond_angles_degrees": [93.0, 116.3, 116.4], "iao_charge": -0.88, "iao_charge_in_the_clean_stack": -0.87}], "distances_across_the_defect_angstrom": {"Al80–Al61": 3.98, "Al72–Al61": 4.26, "Al72–Al80": 4.49}, "new_bonds_angstrom": {"Al71–O212": 2.11, "Al72–O186": 1.86, "Al80–O121": 2.04, "Al80–O190": 2.1}, "broken_bonds_angstrom": {"Al100–O169": 2.83, "Al102–O178": 2.43}, "largest_move_of_a_host_atom_angstrom": {"within 5 Å": 1.2, "beyond": 1.08}, "localised_orbitals": [{"eV": 1.72, "spin": "both", "filling": 0.0, "share_on_the_near_atoms": 0.74, "largest_shares": {"Al61": 0.38, "O185": 0.06, "O127": 0.06}}], "included_correction_for_periodic_images_eV": 0.37, "near_atoms_angstrom": {"Al61": [-1.57, -1.41, -0.67], "O185": [-0.58, 1.18, -2.05], "Al72": [2.54, -0.28, -0.62], "O127": [-0.55, -2.65, -0.03], "Al80": [-0.97, 2.51, -0.95], "O139": [2.19, -1.87, -0.03], "O146": [1.91, -0.16, -2.25], "O189": [-1.18, -1.4, -2.33], "O122": [-2.07, 2.14, 0.32], "O159": [2.9, 1.28, 0.14], "O131": [0.59, 3.21, -0.16], "O195": [-3.15, -1.36, -0.06], "Al57": [0.86, 1.26, -3.21], "Al71": [1.15, -3.37, -0.51], "Al99": [2.28, 2.79, -0.6], "Al56": [-1.61, 0.11, -3.29], "Se8": [-0.36, -0.92, 3.73], "O169": [1.01, -3.31, -2.25], "Al90": [-0.45, -2.91, -2.98], "O190": [-2.75, 2.9, -1.99], "O186": [4.37, -0.58, -0.79], "O121": [-0.74, 4.2, -2.07], "O178": [0.04, 2.87, -4.01], "O177": [3.53, -2.54, -2.46], "Al81": [-1.74, 3.24, -3.5], "O135": [2.22, 1.39, -4.54], "Al112": [0.66, 4.51, -3.38], "Al100": [3.38, -3.79, -3.71], "Al102": [1.8, 2.83, -5.69], "O168": [2.09, 4.39, -4.56], "O138": [1.04, 1.47, -6.69], "O160": [3.73, -5.35, -2.89], "O158": [2.61, -4.45, -5.16], "O142": [4.81, -3.3, -4.77], "O183": [0.61, 3.97, -6.51], "O167": [3.34, 3.12, -6.55]}}, "change of HSE06's formation energy in a cell of twice the area, eV": -0.02, "higher_forms_without_the_electronic_search": {"HSE06": [{"eV_higher": 0.18, "net_spin_moment_mu_B": 0, "new_bonds_angstrom": {"Al71–O212": 2.1, "Al72–O186": 1.87, "Al80–O121": 2.01, "Al80–O190": 2.19}, "broken_bonds_angstrom": {"Al100–O169": 2.83, "Al102–O178": 2.47}}], "r²SCAN": [{"eV_higher": 0.12, "net_spin_moment_mu_B": 0, "new_bonds_angstrom": {"Al71–O212": 2.09, "Al72–O186": 1.88, "Al80–O121": 2.01, "Al80–O190": 2.2}, "broken_bonds_angstrom": {"Al100–O169": 2.79, "Al102–O178": 2.49}}]}}, {"charge": "+1", "formation_energy_eV": {"HSE06": 7.42, "HISS": 7.54, "r²SCAN": 7.74}, "in_HSE06": {"net_spin_moment_mu_B": 1, "atoms": [{"atom": "Al72", "bonds_angstrom": {"O139": 1.724, "O146": 1.75, "O159": 1.755, "O186": 1.878}, "bond_angles_degrees": [88.9, 90.2, 105.3, 108.0, 117.5, 135.2], "iao_charge": 1.34, "iao_charge_in_the_clean_stack": 1.36}, {"atom": "Al80", "bonds_angstrom": {"O122": 1.696, "O185": 1.747, "O131": 1.799}, "bond_angles_degrees": [106.9, 119.1, 120.5], "iao_charge": 1.2, "iao_charge_in_the_clean_stack": 1.34}, {"atom": "Al61", "bonds_angstrom": {"O195": 1.737, "O189": 1.756, "O127": 1.803}, "bond_angles_degrees": [96.9, 112.5, 115.0], "iao_charge": 1.15, "iao_charge_in_the_clean_stack": 1.38}], "distances_across_the_defect_angstrom": {"Al80–Al61": 3.12, "Al72–Al80": 3.78, "Al72–Al61": 4.0}, "new_bonds_angstrom": {"Al72–O186": 1.88}, "largest_move_of_a_host_atom_angstrom": {"within 5 Å": 0.81, "beyond": 0.15}, "hirshfeld_spins": {"Al61": 0.37, "Al80": 0.27, "O185": 0.06}, "hyperfine_couplings_MHz": [{"atom": "Al61", "isotope": "Al-27", "isotropic": 446.6, "principal_values": [419.5, 420.0, 500.3]}, {"atom": "Al80", "isotope": "Al-27", "isotropic": 164.2, "principal_values": [149.1, 150.2, 193.4]}, {"atom": "O185", "isotope": "O-17", "isotropic": -42.4, "principal_values": [-63.2, -32.1, -31.8]}, {"atom": "O122", "isotope": "O-17", "isotropic": -35.8, "principal_values": [-47.5, -30.2, -29.7]}], "localised_orbitals": [{"eV": -1.45, "spin": "up", "filling": 1.0, "share_on_the_near_atoms": 0.51, "largest_shares": {"Al61": 0.19, "Al80": 0.13, "O185": 0.05, "W20": 0.03}}, {"eV": 1.01, "spin": "down", "filling": 0.0, "share_on_the_near_atoms": 0.9, "largest_shares": {"Al61": 0.3, "Al80": 0.25, "O185": 0.07, "Al72": 0.05}}], "included_correction_for_periodic_images_eV": 0.11, "near_atoms_angstrom": {"Al80": [-0.74, 1.73, -0.46], "Al61": [-1.27, -1.35, -0.59], "O185": [-0.62, 1.23, -2.13], "Al72": [2.55, -0.13, -0.61], "O139": [2.23, -1.73, -0.05], "O127": [-0.34, -2.85, -0.2], "O189": [-1.06, -1.41, -2.33], "O146": [1.9, -0.08, -2.23], "O122": [-2.26, 1.93, 0.27], "O131": [0.53, 2.97, -0.18], "O195": [-2.94, -1.38, -0.11], "O159": [2.96, 1.39, 0.15], "Al71": [1.34, -3.11, -0.77], "Al57": [0.86, 1.32, -3.24], "Al56": [-1.61, 0.1, -3.29], "Al99": [2.31, 2.89, -0.63], "Se8": [-0.35, -1.05, 3.75], "O186": [4.38, -0.53, -0.72]}}, "change of HSE06's formation energy in a cell of twice the area, eV": -0.03, "higher_forms_without_the_electronic_search": {"HSE06": [{"eV_higher": 0.05, "net_spin_moment_mu_B": 1, "new_bonds_angstrom": {"Al72–O186": 1.9, "Al80–O190": 2.07}}], "r²SCAN": [{"eV_higher": 0.12, "net_spin_moment_mu_B": 1, "new_bonds_angstrom": {"Al72–O186": 1.92, "Al80–O190": 2.08}}]}}, {"charge": "0", "formation_energy_eV": {"HSE06": 7.02, "HISS": 7.32, "r²SCAN": 7.18}, "in_HSE06": {"net_spin_moment_mu_B": 0, "atoms": [{"atom": "Al72", "bonds_angstrom": {"O139": 1.746, "O146": 1.777, "O159": 1.816}, "bond_angles_degrees": [101.9, 105.6, 114.1], "iao_charge": 1.06, "iao_charge_in_the_clean_stack": 1.36}, {"atom": "Al80", "bonds_angstrom": {"O122": 1.722, "O185": 1.783, "O131": 1.829}, "bond_angles_degrees": [104.8, 112.7, 116.3], "iao_charge": 1.04, "iao_charge_in_the_clean_stack": 1.34}, {"atom": "Al61", "bonds_angstrom": {"O195": 1.762, "O189": 1.771, "O127": 1.819}, "bond_angles_degrees": [96.2, 108.7, 112.6], "iao_charge": 1.12, "iao_charge_in_the_clean_stack": 1.38}], "distances_across_the_defect_angstrom": {"Al72–Al80": 2.86, "Al80–Al61": 2.93, "Al72–Al61": 3.1}, "largest_move_of_a_host_atom_angstrom": {"within 5 Å": 0.08, "beyond": 0.03}, "included_correction_for_periodic_images_eV": 0.0, "near_atoms_angstrom": {"Al80": [-0.64, 1.58, -0.45], "Al72": [1.71, -0.05, -0.49], "Al61": [-1.13, -1.31, -0.57], "O185": [-0.65, 1.32, -2.22], "O139": [2.25, -1.67, -0.11], "O122": [-2.22, 1.8, 0.19], "O146": [1.8, -0.05, -2.26], "O127": [-0.26, -2.87, -0.23], "O189": [-1.0, -1.4, -2.33], "O131": [0.54, 2.95, -0.19], "O159": [2.84, 1.26, 0.06], "O195": [-2.83, -1.36, -0.12], "Al71": [1.44, -3.11, -0.8], "Al57": [0.86, 1.35, -3.27], "Al56": [-1.59, 0.1, -3.3], "Al99": [2.31, 2.85, -0.63], "Se8": [-0.37, -0.98, 3.74]}}, "change of HSE06's formation energy in a cell of twice the area, eV": 0.0, "higher_forms_without_the_electronic_search": {"r²SCAN": [{"eV_higher": 0.43, "net_spin_moment_mu_B": 0, "new_bonds_angstrom": {"Al68–O122": 2.2, "Al72–O186": 1.99}, "broken_bonds_angstrom": {"Al67–O186": 2.51}}]}}], "to_add_to_HSE06's_formation_energies_eV": {"with O from amorphous Al₂O₃ that is in equilibrium with the element Al": -5.04}, "charges_tried_and_not_held": {"r²SCAN": {"−1": "an electron lay in the stack's own empty states, wholly or in part", "−2": "an electron lay in the stack's own empty states, wholly or in part"}}, "agreement_of_the_functionals": {"formation_energies_of_one_sign": "3 of 3"}, "run_times": ["r²SCAN relaxation in our DFT code, 16 runs (219 to 220 atoms): 109 to 1,602 s each on 16 vCPUs (AMD EPYC, AMD EPYC 9755, Intel Xeon, Intel Xeon 6975P-C).", "search of the defect's forms with the learned potential PET-MAD, 2 runs (219 atoms): 152 to 267 s each on 16 vCPUs (AMD EPYC, Intel Xeon).", "r²SCAN single point with a search for lower states in our DFT code, 4 runs (219 to 220 atoms): 242 to 422 s each on 16 vCPUs (AMD EPYC).", "r²SCAN rough single points on the proposed forms in our DFT code, 6 runs (219 atoms): 81 to 147 s each on 16 vCPUs (AMD EPYC, Intel Xeon).", "relaxations with a learned potential, and not DFT, 6 runs (219 atoms): 8 to 19 s each on one shared H100.", "HSE06 relaxation in our DFT code, 2 runs (220 to 440 atoms): 34 to 50 s each on one H200.", "HSE06 single point with a search for lower states in our DFT code (220 atoms): 45 s on one H200.", "HSE06 relaxation in our DFT code, 5 runs (219 atoms): 506 to 1,641 s each on 16 vCPUs (AMD EPYC, Intel Xeon 6975P-C).", "HSE06 single point with a search for lower states in our DFT code, 3 runs (219 atoms): 577 to 867 s each on 32 vCPUs (AMD EPYC).", "HISS single point with a search for lower states in our DFT code, 4 runs (219 to 220 atoms): 63 to 72 s each on one H100.", "TASK single point with a search for lower states in our DFT code, 3 runs (219 atoms): 14 to 20 s each on one H100.", "TASK single point with a search for lower states in our DFT code (220 atoms): 304 s on 16 vCPUs (AMD EPYC).", "HSE06 single point with a search for lower states in our DFT code, 2 runs (219 atoms): 42 to 80 s each on one H100.", "r²SCAN relaxation in our DFT code (220 atoms): 19 s on one H100.", "HSE06 relaxation in our DFT code, 3 runs (439 atoms): 46 to 108 s each on one H100."]}